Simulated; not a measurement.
{"series": "Core levels after adsorption of MeCHO on Ru(0001)", "what_changes": "how the surface is ended", "about": "These values are gathered from the members' own records, and the series may have further members that aren't given here. A pair of members is compared in the methods that have both. The methods disagree on it if two put it in opposite orders, each by more than any stated margin, and it's otherwise too close to tell if one is within that margin. Signs are counted likewise. A percentage is null where the mean size is within the margin. Agreement between methods doesn't show that they're right.", "quantities": [{"quantity": "O 1s binding energy from the Fermi level, in eV", "methods_and_checks": ["Plane-wave PAW DFT in VASP 6.6.1, as the difference of total energies with and without a core hole, corrected on a surface for the hole's periodic images. Each functional takes the same structure, which r²SCAN+rVV10 in our DFT code relaxed, mostly from a learned potential's proposal. Each element's binding energies are tied to one measured line, so the functionals' agreement on their size shows little, and it's their changes between members that test them. The runs have a frozen core, and on our test molecules r²SCAN's 2p shifts of Al, Si, P and S were on average 6 to 7% larger than all-electron PySCF's, by up to 0.6 eV, and some metals' were off by as large a share or more. A small shift whose initial- and final-state parts nearly cancel can be off by a larger one. A member with unlike atoms of an element gives the sort that its note names. Unless the quantity names an element, that atom can be of another element from one member to the next, as the one that binds comes first. Outside metals each face has its own zero, its vacuum level, so a change of binding energy between faces includes that of their potentials, and spectra wouldn't show it as it stands. Members can differ in their site and coverage, and their own records have the known errors."], "members": [{"member": "bare Ru(0001)", "note": "1s of O in MeCHO, bonded to C, and to 2 Ru of the surface", "r²SCAN": 530.92, "RPBE": 530.97, "PBEsol": 531.15}, {"member": "Ru(0001), with a quarter layer of O in hcp hollows (2×2)", "note": "1s of O in MeCHO, bonded to C, and to Ru of the surface", "r²SCAN": 532.08, "RPBE": 531.97, "PBEsol": 532.11}], "agreement": {"margin": 0.1, "all methods": {"on_each_member's_sign": {"agree": 2, "disagree": 0}, "on_each_pair's_order": {"agree": 1, "disagree": 0}}, "RPBE against r²SCAN": {"on_each_member's_sign": {"agree": 2, "disagree": 0}, "on_each_pair's_order": {"agree": 1, "disagree": 0}, "mean_difference": -0.03, "mean_absolute_difference_as_percent_of_the_mean_size": 0.0, "mean_absolute_difference_in_changes_between_members_as_percent_of_their_mean_size": 13.8}, "PBEsol against r²SCAN": {"on_each_member's_sign": {"agree": 2, "disagree": 0}, "on_each_pair's_order": {"agree": 1, "disagree": 0}, "mean_difference": 0.13, "mean_absolute_difference_as_percent_of_the_mean_size": 0.0, "mean_absolute_difference_in_changes_between_members_as_percent_of_their_mean_size": 17.2}}}, {"quantity": "shift from free MeCHO's O bonded to C, in eV", "methods_and_checks": ["Plane-wave PAW DFT in VASP 6.6.1, as the difference of total energies with and without a core hole, corrected on a surface for the hole's periodic images. Each functional takes the same structure, which r²SCAN+rVV10 in our DFT code relaxed, mostly from a learned potential's proposal. Each element's binding energies are tied to one measured line, so the functionals' agreement on their size shows little, and it's their changes between members that test them. The runs have a frozen core, and on our test molecules r²SCAN's 2p shifts of Al, Si, P and S were on average 6 to 7% larger than all-electron PySCF's, by up to 0.6 eV, and some metals' were off by as large a share or more. A small shift whose initial- and final-state parts nearly cancel can be off by a larger one. A member with unlike atoms of an element gives the sort that its note names. Unless the quantity names an element, that atom can be of another element from one member to the next, as the one that binds comes first. Outside metals each face has its own zero, its vacuum level, so a change of binding energy between faces includes that of their potentials, and spectra wouldn't show it as it stands. Members can differ in their site and coverage, and their own records have the known errors."], "members": [{"member": "bare Ru(0001)", "note": "1s of O in MeCHO, bonded to C, and to 2 Ru of the surface; counted from free MeCHO's O bonded to C", "r²SCAN": -2.48, "RPBE": -2.59, "PBEsol": -2.24}, {"member": "Ru(0001), with a quarter layer of O in hcp hollows (2×2)", "note": "1s of O in MeCHO, bonded to C, and to Ru of the surface; counted from free MeCHO's O bonded to C", "r²SCAN": -1.16, "RPBE": -1.43, "PBEsol": -1.14}], "agreement": {"margin": 0.1, "all methods": {"on_each_member's_sign": {"agree": 2, "disagree": 0}, "on_each_pair's_order": {"agree": 1, "disagree": 0}}, "RPBE against r²SCAN": {"on_each_member's_sign": {"agree": 2, "disagree": 0}, "on_each_pair's_order": {"agree": 1, "disagree": 0}, "mean_difference": -0.19, "mean_absolute_difference_as_percent_of_the_mean_size": 10.4, "mean_absolute_difference_in_changes_between_members_as_percent_of_their_mean_size": 12.1}, "PBEsol against r²SCAN": {"on_each_member's_sign": {"agree": 2, "disagree": 0}, "on_each_pair's_order": {"agree": 1, "disagree": 0}, "mean_difference": 0.13, "mean_absolute_difference_as_percent_of_the_mean_size": 7.1, "mean_absolute_difference_in_changes_between_members_as_percent_of_their_mean_size": 16.7}}}, {"quantity": "C 1s binding energy from the Fermi level, in eV", "methods_and_checks": ["Plane-wave PAW DFT in VASP 6.6.1, as the difference of total energies with and without a core hole, corrected on a surface for the hole's periodic images. Each functional takes the same structure, which r²SCAN+rVV10 in our DFT code relaxed, mostly from a learned potential's proposal. Each element's binding energies are tied to one measured line, so the functionals' agreement on their size shows little, and it's their changes between members that test them. The runs have a frozen core, and on our test molecules r²SCAN's 2p shifts of Al, Si, P and S were on average 6 to 7% larger than all-electron PySCF's, by up to 0.6 eV, and some metals' were off by as large a share or more. A small shift whose initial- and final-state parts nearly cancel can be off by a larger one. A member with unlike atoms of an element gives the sort that its note names. Unless the quantity names an element, that atom can be of another element from one member to the next, as the one that binds comes first. Outside metals each face has its own zero, its vacuum level, so a change of binding energy between faces includes that of their potentials, and spectra wouldn't show it as it stands. Members can differ in their site and coverage, and their own records have the known errors."], "members": [{"member": "bare Ru(0001)", "note": "1s of C in MeCHO, bonded to H, O and C, and to 2 Ru of the surface", "r²SCAN": 285.6, "RPBE": 285.61, "PBEsol": 285.75}, {"member": "Ru(0001), with a quarter layer of O in hcp hollows (2×2)", "note": "1s of C in MeCHO, bonded to H, O and C", "r²SCAN": 285.56, "RPBE": 285.4, "PBEsol": 285.53}], "agreement": {"margin": 0.1, "all methods": {"on_each_member's_sign": {"agree": 2, "disagree": 0}, "on_each_pair's_order": {"agree": 0, "disagree": 0, "too_close_to_tell": 1}}, "RPBE against r²SCAN": {"on_each_member's_sign": {"agree": 2, "disagree": 0}, "on_each_pair's_order": {"agree": 0, "disagree": 0, "too_close_to_tell": 1}, "mean_difference": -0.075, "mean_absolute_difference_as_percent_of_the_mean_size": 0.0, "mean_absolute_difference_in_changes_between_members_as_percent_of_their_mean_size": null}, "PBEsol against r²SCAN": {"on_each_member's_sign": {"agree": 2, "disagree": 0}, "on_each_pair's_order": {"agree": 0, "disagree": 0, "too_close_to_tell": 1}, "mean_difference": 0.06, "mean_absolute_difference_as_percent_of_the_mean_size": 0.0, "mean_absolute_difference_in_changes_between_members_as_percent_of_their_mean_size": null}}}, {"quantity": "shift from free MeCHO's C bonded to H, O and C, in eV", "methods_and_checks": ["Plane-wave PAW DFT in VASP 6.6.1, as the difference of total energies with and without a core hole, corrected on a surface for the hole's periodic images. Each functional takes the same structure, which r²SCAN+rVV10 in our DFT code relaxed, mostly from a learned potential's proposal. Each element's binding energies are tied to one measured line, so the functionals' agreement on their size shows little, and it's their changes between members that test them. The runs have a frozen core, and on our test molecules r²SCAN's 2p shifts of Al, Si, P and S were on average 6 to 7% larger than all-electron PySCF's, by up to 0.6 eV, and some metals' were off by as large a share or more. A small shift whose initial- and final-state parts nearly cancel can be off by a larger one. A member with unlike atoms of an element gives the sort that its note names. Unless the quantity names an element, that atom can be of another element from one member to the next, as the one that binds comes first. Outside metals each face has its own zero, its vacuum level, so a change of binding energy between faces includes that of their potentials, and spectra wouldn't show it as it stands. Members can differ in their site and coverage, and their own records have the known errors."], "members": [{"member": "bare Ru(0001)", "note": "1s of C in MeCHO, bonded to H, O and C, and to 2 Ru of the surface; counted from free MeCHO's C bonded to H, O and C", "r²SCAN": -3.41, "RPBE": -3.39, "PBEsol": -3.1}, {"member": "Ru(0001), with a quarter layer of O in hcp hollows (2×2)", "note": "1s of C in MeCHO, bonded to H, O and C; counted from free MeCHO's C bonded to H, O and C", "r²SCAN": -3.29, "RPBE": -3.45, "PBEsol": -3.19}], "agreement": {"margin": 0.1, "all methods": {"on_each_member's_sign": {"agree": 2, "disagree": 0}, "on_each_pair's_order": {"agree": 0, "disagree": 0, "too_close_to_tell": 1}}, "RPBE against r²SCAN": {"on_each_member's_sign": {"agree": 2, "disagree": 0}, "on_each_pair's_order": {"agree": 0, "disagree": 0, "too_close_to_tell": 1}, "mean_difference": -0.07, "mean_absolute_difference_as_percent_of_the_mean_size": 2.7, "mean_absolute_difference_in_changes_between_members_as_percent_of_their_mean_size": 150.0}, "PBEsol against r²SCAN": {"on_each_member's_sign": {"agree": 2, "disagree": 0}, "on_each_pair's_order": {"agree": 0, "disagree": 0, "too_close_to_tell": 1}, "mean_difference": 0.205, "mean_absolute_difference_as_percent_of_the_mean_size": 6.1, "mean_absolute_difference_in_changes_between_members_as_percent_of_their_mean_size": 175.0}}}, {"quantity": "shift from free MeCHO's C bonded to 3 H and C, in eV", "methods_and_checks": ["Plane-wave PAW DFT in VASP 6.6.1, as the difference of total energies with and without a core hole, corrected on a surface for the hole's periodic images. Each functional takes the same structure, which r²SCAN+rVV10 in our DFT code relaxed, mostly from a learned potential's proposal. Each element's binding energies are tied to one measured line, so the functionals' agreement on their size shows little, and it's their changes between members that test them. The runs have a frozen core, and on our test molecules r²SCAN's 2p shifts of Al, Si, P and S were on average 6 to 7% larger than all-electron PySCF's, by up to 0.6 eV, and some metals' were off by as large a share or more. A small shift whose initial- and final-state parts nearly cancel can be off by a larger one. A member with unlike atoms of an element gives the sort that its note names. Unless the quantity names an element, that atom can be of another element from one member to the next, as the one that binds comes first. Outside metals each face has its own zero, its vacuum level, so a change of binding energy between faces includes that of their potentials, and spectra wouldn't show it as it stands. Members can differ in their site and coverage, and their own records have the known errors."], "members": [{"member": "bare Ru(0001)", "note": "1s of C in MeCHO, bonded to 3 H and C; counted from free MeCHO's C bonded to 3 H and C", "r²SCAN": -1.89, "RPBE": -1.99, "PBEsol": -1.81}, {"member": "Ru(0001), with a quarter layer of O in hcp hollows (2×2)", "note": "1s of C in MeCHO, bonded to 3 H and C; counted from free MeCHO's C bonded to 3 H and C; its own record has a doubt. With a hole in every cell the work function is under 2 eV, so the species probably draws too many electrons.", "r²SCAN": -0.64, "RPBE": -0.77, "PBEsol": -0.67}], "agreement": {"margin": 0.1, "all methods": {"on_each_member's_sign": {"agree": 2, "disagree": 0}, "on_each_pair's_order": {"agree": 1, "disagree": 0}}, "RPBE against r²SCAN": {"on_each_member's_sign": {"agree": 2, "disagree": 0}, "on_each_pair's_order": {"agree": 1, "disagree": 0}, "mean_difference": -0.115, "mean_absolute_difference_as_percent_of_the_mean_size": 9.1, "mean_absolute_difference_in_changes_between_members_as_percent_of_their_mean_size": 2.4}, "PBEsol against r²SCAN": {"on_each_member's_sign": {"agree": 2, "disagree": 0}, "on_each_pair's_order": {"agree": 1, "disagree": 0}, "mean_difference": 0.025, "mean_absolute_difference_as_percent_of_the_mean_size": 4.3, "mean_absolute_difference_in_changes_between_members_as_percent_of_their_mean_size": 8.8}}}, {"quantity": "shift from the substrate's own line, of a surface atom that the species has changed, in eV", "methods_and_checks": ["Plane-wave PAW DFT in VASP 6.6.1, as the difference of total energies with and without a core hole, corrected on a surface for the hole's periodic images. Each functional takes the same structure, which r²SCAN+rVV10 in our DFT code relaxed, mostly from a learned potential's proposal. Each element's binding energies are tied to one measured line, so the functionals' agreement on their size shows little, and it's their changes between members that test them. The runs have a frozen core, and on our test molecules r²SCAN's 2p shifts of Al, Si, P and S were on average 6 to 7% larger than all-electron PySCF's, by up to 0.6 eV, and some metals' were off by as large a share or more. A small shift whose initial- and final-state parts nearly cancel can be off by a larger one. A member with unlike atoms of an element gives the sort that its note names. Unless the quantity names an element, that atom can be of another element from one member to the next, as the one that binds comes first. Outside metals each face has its own zero, its vacuum level, so a change of binding energy between faces includes that of their potentials, and spectra wouldn't show it as it stands. Members can differ in their site and coverage, and their own records have the known errors."], "members": [{"member": "bare Ru(0001)", "note": "3d5/2 of surface Ru bonded to 9 Ru, and to O of the species", "r²SCAN": -0.18, "RPBE": -0.17, "PBEsol": -0.15}, {"member": "Ru(0001), with a quarter layer of O in hcp hollows (2×2)", "note": "3d5/2 of surface Ru bonded to 9 Ru, and to O of the species", "r²SCAN": -0.25, "RPBE": -0.23, "PBEsol": -0.2}], "agreement": {"margin": 0.1, "all methods": {"on_each_member's_sign": {"agree": 2, "disagree": 0}, "on_each_pair's_order": {"agree": 0, "disagree": 0, "too_close_to_tell": 1}}, "RPBE against r²SCAN": {"on_each_member's_sign": {"agree": 2, "disagree": 0}, "on_each_pair's_order": {"agree": 0, "disagree": 0, "too_close_to_tell": 1}, "mean_difference": 0.015, "mean_absolute_difference_as_percent_of_the_mean_size": 7.0, "mean_absolute_difference_in_changes_between_members_as_percent_of_their_mean_size": null}, "PBEsol against r²SCAN": {"on_each_member's_sign": {"agree": 2, "disagree": 0}, "on_each_pair's_order": {"agree": 0, "disagree": 0, "too_close_to_tell": 1}, "mean_difference": 0.04, "mean_absolute_difference_as_percent_of_the_mean_size": 18.6, "mean_absolute_difference_in_changes_between_members_as_percent_of_their_mean_size": null}}}]}